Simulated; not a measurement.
{"formula": "Sm3Fe5O12", "space_group": "Ia-3d", "property": "band gap", "method": {"name": "HSE06, without phonons or spin–orbit coupling", "program": "our DFT code", "known_error": "In our tests on 44 magnetic insulators of 3d metals, HSE06 missed the measured gap, mostly an edge of absorption, by 0.7 eV on average, and was usually too wide."}, "notes": ["The least direct gap is taken within one spin.", "Real 4f levels can lie within the gap, and absorb light below it.", "Excitations within a partly filled d shell can absorb light far below this gap.", "The remaining notes are on the crystal's structure and ground state.", "Sm is calculated as trivalent, with its 4f electrons held in the core, so their moment and levels are left out. Its PAW file is pslibrary's, regenerated with an added f projector that was set by agreement with VASP.", "Sm's empty 4f level may really lie below the conduction band, and narrow the gap.", "r²SCAN+U can choose the wrong magnetic order, or give one to a crystal that really has none."], "values": {"band_gap_eV": 3.16, "gap_type": "between opposite spins", "valence_top_at": "Γ", "conduction_bottom_at": "Γ", "least_direct_gap_eV": 3.31, "least_direct_gap_at": "Γ", "sizes_of_the_largest_moments_within_atomic_spheres_μB": {"Fe": 4.03}}, "structure": {"cell": {"a": 12.539}, "sites": [["Sm", "24c", 0.125, 0, 0.25], ["Fe", "16a", 0, 0, 0], ["Fe", "24d", 0.375, 0, 0.25], ["O", "96h", 0.0285, 0.0548, 0.6497]], "relaxed_in": "r²SCAN+U (U = 2.5 eV on Fe)", "starting_structure": "a calculated one from the Materials Project"}, "ground_state": {"method": "r²SCAN+U", "program": "our DFT code", "energy_above_hull_meV_per_atom": 0, "band_gap_eV": 2.17, "magnetic_order_without_4f_moments": "ferrimagnetic"}, "notes_on_the_results": {"notes": ["The valence top is in the majority spin, and the conduction bottom in the other."]}, "run_times": {"this_property": ["Our DFT code, HSE06 single point (80 atoms, 2×2×2 k-mesh, spin-polarised): 10 min on 32 vCPUs (AMD EPYC)."]}}